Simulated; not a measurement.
{"formula": "La3S4", "space_group": "I-43d", "property": "the elastic constants, and the bulk, shear and Young's moduli, in a hybrid", "method": {"name": "small strains in a hybrid, starting from the crystal as relaxed in r²SCAN0", "program": "dft", "run_in": "r²SCAN0", "as_run": ["The DFT code strained the relaxed crystal in r²SCAN0. Its stresses are corrected for a coarse k-mesh by runs of r²SCAN. r²SCAN has next to no gap there, so a second coarse mesh checks that correction. With unscreened exchange a metal's shear constants may be further off."], "by_quantity": ["elastic constant C₁₁, elastic constant C₁₂, elastic constant C₁₃, elastic constant C₃₃, elastic constant C₄₄, elastic constant C₆₆: r²SCAN0; from a calculation that gave no moduli"], "in_general": "The crystal is strained slightly along each independent direction, in the hybrid that relaxed it and its own magnetic order. Each cell's atoms are relaxed on a coarse k-mesh, and r²SCAN's change of stress on a fine one corrects for that, except in a magnetic or correlated insulator, or where a strain nearly closes r²SCAN's gap. The moduli are Hill's means at 0 K. The DFT code relaxes the crystal and each strained cell's atoms, and gives the stresses. Our own scripts combine them and fit the constants.", "caveats": ["Those differ slightly, which adds to the error of any difference between the runs, and can by itself fail a check."]}, "notes": ["The DFT code strained the relaxed crystal in r²SCAN0. Its stresses are corrected for a coarse k-mesh by runs of r²SCAN. r²SCAN has next to no gap there, so a second coarse mesh checks that correction. With unscreened exchange a metal's shear constants may be further off."], "caution": "Some of these results are doubtful; see the notes after them.", "values": {"bulk_modulus_in_GPa": null, "shear_modulus_in_GPa": null, "Young's_modulus_in_GPa": null}, "structure": {"cell": {"a": 8.739}, "sites": [["La", "12a", 0.375, 0, 0.25], ["S", "16c", 0.0739, 0.0739, 0.0739]], "relaxed_in": "r²SCAN0", "starting_structure": "a measured one from the Crystallography Open Database"}, "notes_on_the_results": {"notes": ["Elastic constants in GPa (atoms relaxed under strains of about 2%): C₁₁ = 78.1, C₁₂ = 80.6, C₄₄ = 21.2.", "The crystal is mechanically unstable, and has no moduli: a strain in the proportions ε₁ = ε₂ = −0.5, ε₃ = 1 lowers its energy. That strain's stiffness is so near zero that a small error could reverse this.", "A strain moves atoms by up to 0.13 Å, so a constant may depend on the strain's size.", "With 64 k-points on the coarse mesh in place of 32, it isn't clearly stable either."], "on_the_method": {"caveats": ["The crystal is mechanically unstable, and has no moduli: a strain in the proportions ε₁ = ε₂ = −0.5, ε₃ = 1 lowers its energy. That strain's stiffness is so near zero that a small error could reverse this.", "With 64 k-points on the coarse mesh in place of 32, it isn't clearly stable either."]}}, "run_times": {"this_calculation": ["r²SCAN relaxation in a fixed cell for the elastic constants, 3 runs (14 atoms, 8×8×8 k-mesh): from 20 s (3 steps) to 1.9 min (6 steps) on 16 vCPUs (AMD EPYC), summing to 3.6 min.", "r²SCAN0 relaxation in a fixed cell for the elastic constants, 2 runs (14 atoms, 32 k-points): 5.2 min (6 steps) and 6.0 min (7 steps) on 16 vCPUs (AMD EPYC).", "r²SCAN single point for the elastic constants, 4 runs (14 atoms): from 12 s (32 k-points) to 16 s (4×4×4 k-mesh) on 4 vCPUs (Intel Xeon), summing to 57 s.", "r²SCAN single point for the elastic constants, 2 runs (14 atoms, 8×8×8 k-mesh): 14 to 15 s each on 16 vCPUs (AMD EPYC).", "r²SCAN0 single point for the elastic constants, 2 runs (14 atoms, 4×4×4 k-mesh): 2.0 to 2.7 min each on 16 vCPUs (AMD EPYC).", "Together these used 5.4 vCPU-hours."]}}